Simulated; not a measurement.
{"formula": "C10H10Cu3N4O12", "space_group": "P2_1/c", "property": "electric field gradients and quadrupole couplings", "method": {"name": "r²SCAN+rVV10", "program": "dft", "known_error": "In our tests on 74 crystals, none a known magnet or with a U, 83 quadrupole couplings lay typically 10% from the measured ones, but small ones can be far off, and in four salts with nearly degenerate d orbitals Fe's Mössbauer splittings were mostly 1.6 to 3 times too large."}, "notes": ["The gradients are for atoms at rest. Vzz is the tensor's principal value of largest size. A coupling is the size of eQVzz/h, for the isotope's tabulated quadrupole moment Q (Stone, IAEA, INDC(NDS)-0833, 2021). A site's number counts its element's sites in the structure's order.", "The gradients are those of the magnetic state, whose order, uneven filling of the orbitals or slight distortion can give a site a gradient or an asymmetry that the structure's symmetry forbids. Where it makes a site's atoms differ, the largest is given. An NQR line leaves out the hyperfine field of that order, which would split it.", "Our tests had no ²H, and no ¹⁴N in a molecule. Where water or a CH₃, NH₃ or NH₄ group turns, a measured coupling is an average, and can be far smaller.", "The remaining notes are on the crystal's structure and ground state.", "r²SCAN binds monovalent Cu in oxides too weakly against divalent Cu and the metal, by about 0.1 eV for each Cu atom in our test against measurement. So it makes Cu₂O unstable against CuO and Cu, though the real one is stable.", "Without a U, the gap in r²SCAN+rVV10 of a compound with moments on an open d shell can be several times too narrow.", "r²SCAN+rVV10 can choose the wrong magnetic order, or give one to a crystal that really has none."], "caution": "Some of these results are doubtful; see the notes after them.", "values": {"sites": {"Cu1": {"Vzz_1e21_V_per_m2": -10.4, "asymmetry": 0.38, "Vzz_axis": "at 90° to its shortest bond (to N)", "isotope": "63Cu", "quadrupole_coupling_size_MHz": 55.1, "highest_NQR_line_MHz": 28.2}, "Cu2": {"Vzz_1e21_V_per_m2": -15.1, "asymmetry": 0.81, "Vzz_axis": "at 90° to its shortest bond (to O)", "isotope": "63Cu", "quadrupole_coupling_size_MHz": 80.5, "highest_NQR_line_MHz": 44.4}, "C1": {"Vzz_1e21_V_per_m2": 3.41, "asymmetry": 0.55}, "C2": {"Vzz_1e21_V_per_m2": -1.59, "asymmetry": 0.08}, "C3": {"Vzz_1e21_V_per_m2": 2.5, "asymmetry": 0.33}, "C4": {"Vzz_1e21_V_per_m2": -1.49, "asymmetry": 0.27}, "C5": {"Vzz_1e21_V_per_m2": 3.43, "asymmetry": 0.45}, "O1": {"Vzz_1e21_V_per_m2": -13.0, "asymmetry": 0.43, "isotope": "17O", "quadrupole_coupling_size_MHz": 8.07, "highest_NQR_line_MHz": 2.34}, "O2": {"Vzz_1e21_V_per_m2": 10.5, "asymmetry": 0.33, "isotope": "17O", "quadrupole_coupling_size_MHz": 6.5, "highest_NQR_line_MHz": 1.91}, "O3": {"Vzz_1e21_V_per_m2": -11.6, "asymmetry": 0.67, "isotope": "17O", "quadrupole_coupling_size_MHz": 7.18, "highest_NQR_line_MHz": 2.01}, "O4": {"Vzz_1e21_V_per_m2": -12.7, "asymmetry": 0.8, "isotope": "17O", "quadrupole_coupling_size_MHz": 7.84, "highest_NQR_line_MHz": 2.14}, "O5": {"Vzz_1e21_V_per_m2": 11.2, "asymmetry": 0.83, "isotope": "17O", "quadrupole_coupling_size_MHz": 6.92, "highest_NQR_line_MHz": 1.88}, "O6": {"Vzz_1e21_V_per_m2": -9.56, "asymmetry": 0.97, "isotope": "17O", "quadrupole_coupling_size_MHz": 5.92, "highest_NQR_line_MHz": 1.57}, "N1": {"Vzz_1e21_V_per_m2": 6.03, "asymmetry": 0.75, "isotope": "14N", "quadrupole_coupling_size_MHz": 2.98, "highest_NQR_line_MHz": 2.8}, "N2": {"Vzz_1e21_V_per_m2": 5.92, "asymmetry": 0.7, "isotope": "14N", "quadrupole_coupling_size_MHz": 2.92, "highest_NQR_line_MHz": 2.71}, "H1": {"Vzz_1e21_V_per_m2": 2.97, "asymmetry": 0.04, "isotope": "2H", "quadrupole_coupling_size_MHz": 0.205, "highest_NQR_line_MHz": 0.156}, "H2": {"Vzz_1e21_V_per_m2": 2.79, "asymmetry": 0.16, "isotope": "2H", "quadrupole_coupling_size_MHz": 0.193, "highest_NQR_line_MHz": 0.152}, "H3": {"Vzz_1e21_V_per_m2": 3.18, "asymmetry": 0.11, "isotope": "2H", "quadrupole_coupling_size_MHz": 0.22, "highest_NQR_line_MHz": 0.171}, "H4": {"Vzz_1e21_V_per_m2": 3.48, "asymmetry": 0.1, "isotope": "2H", "quadrupole_coupling_size_MHz": 0.24, "highest_NQR_line_MHz": 0.186}, "H5": {"Vzz_1e21_V_per_m2": 3.69, "asymmetry": 0.12, "isotope": "2H", "quadrupole_coupling_size_MHz": 0.255, "highest_NQR_line_MHz": 0.199}}}, "structure": {"cell": {"a": 11.614, "b": 9.601, "c": 6.673, "beta": 107.92}, "sites": [["Cu", "2a", 0, 0, 0], ["Cu", "4e", 0.3883, 0.0106, 0.168], ["C", "4e", 0.0337, 0.7261, 0.9005], ["C", "4e", 0.0933, 0.2375, 0.6063], ["C", "4e", 0.1875, 0.1426, 0.6445], ["C", "4e", 0.2867, 0.2257, 0.6522], ["C", "4e", 0.4171, 0.2008, 0.7112], ["O", "4e", 0.0782, 0.6147, 0.8662], ["O", "4e", 0.0918, 0.6567, 0.4378], ["O", "4e", 0.3128, 0.6224, 0.4396], ["O", "4e", 0.3215, 0.5969, 0.9092], ["O", "4e", 0.454, 0.0757, 0.7381], ["O", "4e", 0.4835, 0.1924, 0.2348], ["N", "4e", 0.1345, 0.132, 0.089], ["N", "4e", 0.2518, 0.1392, 0.117], ["H", "4e", 0.1845, 0.0321, 0.6692], ["H", "4e", 0.2284, 0.6422, 0.438], ["H", "4e", 0.2335, 0.5971, 0.8876], ["H", "4e", 0.3488, 0.7151, 0.4424], ["H", "4e", 0.3594, 0.558, 0.049]], "relaxed_in": "r²SCAN+rVV10", "starting_structure": "a measured one from the Crystallography Open Database"}, "ground_state": {"method": "r²SCAN+rVV10", "program": "dft", "energy_above_hull_meV_per_atom": 156, "magnetic_order": "ferrimagnetic", "kind_of_order_is_decided_in_this_method": false}, "notes_on_the_results": {"notes": ["By Löwdin's projections, Cu1's d orbitals hold 9.29 electrons, and dxy + dx²−y² − (dxz + dyz)/2 − dz² is −0.58, with z along the axis of Vzz; Cu2's d orbitals hold 9.28 electrons, and dxy + dx²−y² − (dxz + dyz)/2 − dz² is −0.58, with z along the axis of Vzz. These counts move charge from anions to cations, so they compare only between sites with like neighbours, and to about 0.03 electron. A positive imbalance makes Vzz more positive, but uneven p orbitals, which aren't counted, often outweigh it.", "Where the asymmetry is near 1, Vzz's sign and axis say little.", "The remaining notes are on the crystal's structure and ground state.", "The magnetic order is undecided, since the lowest states are too close to rank with confidence."]}, "run_times": {"this_property": ["r²SCAN+rVV10 single point with electric field gradients (78 atoms, 72 k-points, spin-polarised): 2.5 min on 16 vCPUs (AMD EPYC).", "r²SCAN+rVV10 single point (78 atoms, 72 k-points, spin-polarised): 3.2 min on 16 vCPUs (AMD EPYC).", "Together these used 91 vCPU-minutes."]}}